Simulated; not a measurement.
{"series": "Adatoms on bare NiAl(110)", "what_changes": "the adatom", "about": "These values are gathered from the members' own records, and the series may have further members that aren't given here. A pair of members is compared in the methods that have both. The methods disagree on it if two put it in opposite orders, each by more than any stated margin, and it's otherwise too close to tell if one is within that margin. Signs are counted likewise. A percentage is null where the mean size is within the margin. Agreement between methods doesn't show that they're right.", "quantities": [{"quantity": "barrier for hopping, in the easiest direction, in eV", "methods_and_checks": ["Plane-wave PAW in the DFT code. Sites and paths were searched on a learned potential that was corrected to each member's first method, and were converged in every semilocal one, while any hybrid's values are single points. A barrier for hopping is the highest saddle on the lowest route that was found from the adatom's lowest site to a copy of it, less that site's energy. On flat faces, mostly of metals, r²SCAN+rVV10's barriers have a median error of 26% against 87 measurements, which misses our mark of 20%. Only 9 of them weren't on metals."], "members": [{"member": "H", "r²SCAN+rVV10": 0.228, "rev-vdW-DF2": 0.202, "RPBE": 0.2}, {"member": "B", "r²SCAN+rVV10": 1.537, "rev-vdW-DF2": 1.423, "RPBE": 1.363}, {"member": "C", "r²SCAN+rVV10": 1.88, "rev-vdW-DF2": 1.719, "RPBE": 1.676}, {"member": "N", "r²SCAN+rVV10": 1.502, "rev-vdW-DF2": 1.354, "RPBE": 1.247}, {"member": "O", "r²SCAN+rVV10": 0.977, "rev-vdW-DF2": 0.933, "RPBE": 0.903}, {"member": "F", "r²SCAN+rVV10": 0.092, "rev-vdW-DF2": 0.092, "RPBE": 0.174}, {"member": "Na", "r²SCAN+rVV10": 0.033, "rev-vdW-DF2": 0.045, "RPBE": 0.042}, {"member": "Mg", "r²SCAN+rVV10": 0.307, "rev-vdW-DF2": 0.25, "RPBE": 0.247}, {"member": "Al", "r²SCAN+rVV10": 0.385, "rev-vdW-DF2": 0.249, "RPBE": 0.241}, {"member": "Si", "r²SCAN+rVV10": 0.549, "rev-vdW-DF2": 0.468, "RPBE": 0.468}, {"member": "P", "r²SCAN+rVV10": 0.733, "rev-vdW-DF2": 0.645, "RPBE": 0.626}, {"member": "S", "r²SCAN+rVV10": 0.605, "rev-vdW-DF2": 0.538, "RPBE": 0.521}, {"member": "Cl", "r²SCAN+rVV10": 0.048, "rev-vdW-DF2": 0.016, "RPBE": 0.046}, {"member": "Ti", "r²SCAN+rVV10": 0.386, "rev-vdW-DF2": 0.463, "RPBE": 0.383}, {"member": "V", "r²SCAN+rVV10": 0.325, "rev-vdW-DF2": 0.364, "RPBE": 0.308}, {"member": "Cr", "r²SCAN+rVV10": 0.276, "rev-vdW-DF2": 0.292, "RPBE": 0.256}, {"member": "Mn", "r²SCAN+rVV10": 0.425, "rev-vdW-DF2": 0.423, "RPBE": 0.379}, {"member": "Fe", "r²SCAN+rVV10": 0.466, "rev-vdW-DF2": 0.479, "RPBE": 0.399}, {"member": "Co", "r²SCAN+rVV10": 0.524, "rev-vdW-DF2": 0.484, "RPBE": 0.435}, {"member": "Ni", "note": "Its own record lists a doubt.", "r²SCAN+rVV10": 0.422, "rev-vdW-DF2": 0.418, "RPBE": 0.374}, {"member": "Cu", "r²SCAN+rVV10": 0.418, "rev-vdW-DF2": 0.361, "RPBE": 0.321}, {"member": "Zn", "note": "Its own record lists a doubt.", "r²SCAN+rVV10": 0.394, "rev-vdW-DF2": 0.263, "RPBE": 0.224}, {"member": "Ga", "note": "Its own record lists a doubt.", "r²SCAN+rVV10": 0.144, "rev-vdW-DF2": 0.055, "RPBE": 0.034}, {"member": "Ge", "r²SCAN+rVV10": 0.404, "rev-vdW-DF2": 0.34, "RPBE": 0.332}, {"member": "Y", "r²SCAN+rVV10": 0.298, "rev-vdW-DF2": 0.312, "RPBE": 0.292}, {"member": "Zr", "r²SCAN+rVV10": 0.407, "rev-vdW-DF2": 0.483, "RPBE": 0.398}, {"member": "Nb", "r²SCAN+rVV10": 0.536, "rev-vdW-DF2": 0.7, "RPBE": 0.556}, {"member": "Mo", "note": "Its own record lists a doubt.", "r²SCAN+rVV10": 0.308, "rev-vdW-DF2": 0.776, "RPBE": 0.422}, {"member": "Ru", "r²SCAN+rVV10": 0.632, "rev-vdW-DF2": 0.581, "RPBE": 0.507}, {"member": "Rh", "r²SCAN+rVV10": 0.486, "rev-vdW-DF2": 0.489, "RPBE": 0.433}, {"member": "Pd", "r²SCAN+rVV10": 0.373, "rev-vdW-DF2": 0.341, "RPBE": 0.298}, {"member": "Ag", "r²SCAN+rVV10": 0.32, "rev-vdW-DF2": 0.274, "RPBE": 0.234}, {"member": "In", "note": "Its own record lists a doubt.", "r²SCAN+rVV10": 0.047, "rev-vdW-DF2": 0.015, "RPBE": 0.01}, {"member": "Sn", "r²SCAN+rVV10": 0.311, "rev-vdW-DF2": 0.263, "RPBE": 0.245}, {"member": "Sb", "r²SCAN+rVV10": 0.545, "rev-vdW-DF2": 0.486, "RPBE": 0.474}, {"member": "Hf", "r²SCAN+rVV10": 0.627, "rev-vdW-DF2": 0.652, "RPBE": 0.574}, {"member": "Ta", "r²SCAN+rVV10": 0.935, "rev-vdW-DF2": 0.879, "RPBE": 0.733}, {"member": "W", "r²SCAN+rVV10": 1.018, "rev-vdW-DF2": 1.006, "RPBE": 0.913}, {"member": "Re", "note": "Its own record lists a doubt.", "r²SCAN+rVV10": 0.838, "rev-vdW-DF2": 0.937, "RPBE": 0.764}, {"member": "Os", "r²SCAN+rVV10": 0.852, "rev-vdW-DF2": 0.786, "RPBE": 0.701}, {"member": "Ir", "r²SCAN+rVV10": 0.709, "rev-vdW-DF2": 0.662, "RPBE": 0.609}, {"member": "Pt", "r²SCAN+rVV10": 0.549, "rev-vdW-DF2": 0.487, "RPBE": 0.451}, {"member": "Au", "r²SCAN+rVV10": 0.343, "rev-vdW-DF2": 0.287, "RPBE": 0.236}, {"member": "Pb", "r²SCAN+rVV10": 0.223, "rev-vdW-DF2": 0.191, "RPBE": 0.171}, {"member": "Bi", "r²SCAN+rVV10": 0.472, "rev-vdW-DF2": 0.422, "RPBE": 0.404}], "agreement": {"margin": 0.02, "all methods": {"on_each_member's_sign": {"agree": 43, "disagree": 0, "too_close_to_tell": 2}, "on_each_pair's_order": {"agree": 842, "disagree": 55, "too_close_to_tell": 93}}, "rev-vdW-DF2 against r²SCAN+rVV10": {"on_each_member's_sign": {"agree": 43, "disagree": 0, "too_close_to_tell": 2}, "on_each_pair's_order": {"agree": 851, "disagree": 52, "too_close_to_tell": 87}, "mean_difference": -0.0219, "mean_absolute_difference_as_percent_of_the_mean_size": 12.5, "mean_absolute_difference_in_changes_between_members_as_percent_of_their_mean_size": 22.8}, "RPBE against r²SCAN+rVV10": {"on_each_member's_sign": {"agree": 44, "disagree": 0, "too_close_to_tell": 1}, "on_each_pair's_order": {"agree": 878, "disagree": 27, "too_close_to_tell": 85}, "mean_difference": -0.0726, "mean_absolute_difference_as_percent_of_the_mean_size": 15.6, "mean_absolute_difference_in_changes_between_members_as_percent_of_their_mean_size": 19.5}}}, {"quantity": "barrier for hopping, in any other direction, in eV", "methods_and_checks": ["Plane-wave PAW in the DFT code. Sites and paths were searched on a learned potential that was corrected to each member's first method, and were converged in every semilocal one, while any hybrid's values are single points. A barrier for hopping is the highest saddle on the lowest route that was found from the adatom's lowest site to a copy of it, less that site's energy. On flat faces, mostly of metals, r²SCAN+rVV10's barriers have a median error of 26% against 87 measurements, which misses our mark of 20%. Only 9 of them weren't on metals."], "members": [{"member": "H", "r²SCAN+rVV10": 0.785, "rev-vdW-DF2": 0.699, "RPBE": 0.673}, {"member": "F", "r²SCAN+rVV10": 0.991, "rev-vdW-DF2": 1.001, "RPBE": 1.133}, {"member": "Na", "r²SCAN+rVV10": 0.266, "rev-vdW-DF2": 0.252, "RPBE": 0.228}, {"member": "Mg", "r²SCAN+rVV10": 0.577, "rev-vdW-DF2": 0.506, "RPBE": 0.459}, {"member": "Al", "r²SCAN+rVV10": 0.626, "rev-vdW-DF2": 0.566, "RPBE": 0.515}, {"member": "Si", "r²SCAN+rVV10": 0.678, "rev-vdW-DF2": 0.627, "RPBE": 0.596}, {"member": "Cl", "r²SCAN+rVV10": 0.129, "rev-vdW-DF2": 0.117, "RPBE": 0.192}, {"member": "Ti", "r²SCAN+rVV10": 0.656, "rev-vdW-DF2": 0.702, "RPBE": 0.591}, {"member": "V", "r²SCAN+rVV10": 0.54, "rev-vdW-DF2": 0.508, "RPBE": 0.416}, {"member": "Cr", "r²SCAN+rVV10": 0.407, "rev-vdW-DF2": 0.394, "RPBE": 0.335}, {"member": "Mn", "r²SCAN+rVV10": 0.591, "rev-vdW-DF2": 0.524, "RPBE": 0.462}, {"member": "Fe", "r²SCAN+rVV10": 0.594, "rev-vdW-DF2": 0.495, "RPBE": 0.437}, {"member": "Zn", "note": "Its own record lists a doubt.", "r²SCAN+rVV10": 0.527, "rev-vdW-DF2": 0.439, "RPBE": 0.383}, {"member": "Ga", "note": "Its own record lists a doubt.", "r²SCAN+rVV10": 0.508, "rev-vdW-DF2": 0.417, "RPBE": 0.361}, {"member": "Ge", "r²SCAN+rVV10": 0.589, "rev-vdW-DF2": 0.545, "RPBE": 0.51}, {"member": "Y", "r²SCAN+rVV10": 0.733, "rev-vdW-DF2": 0.657, "RPBE": 0.576}, {"member": "Zr", "r²SCAN+rVV10": 0.779, "rev-vdW-DF2": 0.802, "RPBE": 0.695}, {"member": "Nb", "r²SCAN+rVV10": 0.798, "rev-vdW-DF2": 0.918, "RPBE": 0.717}, {"member": "Mo", "note": "Its own record lists a doubt.", "r²SCAN+rVV10": 0.389, "rev-vdW-DF2": 0.822, "RPBE": 0.443}, {"member": "Ag", "r²SCAN+rVV10": 0.326, "rev-vdW-DF2": 0.276, "RPBE": 0.237}, {"member": "In", "note": "Its own record lists a doubt.", "r²SCAN+rVV10": 0.378, "rev-vdW-DF2": 0.312, "RPBE": 0.266}, {"member": "Sn", "r²SCAN+rVV10": 0.556, "rev-vdW-DF2": 0.502, "RPBE": 0.456}, {"member": "Sb", "r²SCAN+rVV10": 0.61, "rev-vdW-DF2": 0.565, "RPBE": 0.522}, {"member": "Hf", "r²SCAN+rVV10": 0.91, "rev-vdW-DF2": 0.841, "RPBE": 0.764}, {"member": "Ta", "r²SCAN+rVV10": 1.056, "rev-vdW-DF2": 1.042, "RPBE": 0.926}, {"member": "Pb", "r²SCAN+rVV10": 0.483, "rev-vdW-DF2": 0.433, "RPBE": 0.384}, {"member": "Bi", "r²SCAN+rVV10": 0.567, "rev-vdW-DF2": 0.526, "RPBE": 0.476}], "agreement": {"margin": 0.02, "all methods": {"on_each_member's_sign": {"agree": 27, "disagree": 0}, "on_each_pair's_order": {"agree": 293, "disagree": 22, "too_close_to_tell": 36}}, "rev-vdW-DF2 against r²SCAN+rVV10": {"on_each_member's_sign": {"agree": 27, "disagree": 0}, "on_each_pair's_order": {"agree": 298, "disagree": 20, "too_close_to_tell": 33}, "mean_difference": -0.0208, "mean_absolute_difference_as_percent_of_the_mean_size": 11.4, "mean_absolute_difference_in_changes_between_members_as_percent_of_their_mean_size": 34.4}, "RPBE against r²SCAN+rVV10": {"on_each_member's_sign": {"agree": 27, "disagree": 0}, "on_each_pair's_order": {"agree": 310, "disagree": 7, "too_close_to_tell": 34}, "mean_difference": -0.085, "mean_absolute_difference_as_percent_of_the_mean_size": 17.5, "mean_absolute_difference_in_changes_between_members_as_percent_of_their_mean_size": 28.7}}}, {"quantity": "adsorption energy, in eV", "methods_and_checks": ["Plane-wave PAW in the DFT code. Sites and paths were searched on a learned potential that was corrected to each member's first method, and were converged in every semilocal one, while any hybrid's values are single points. An adsorption energy is from the clean slab and the free atom, and is negative where the atom binds. Against 26 measured adsorption energies of metal atoms, nearly all on metals, r²SCAN+rVV10's median error is 26% (0.53 eV; always guessing the measured median gives 15%), and it binds too strongly in 21. That misses our mark of 10%."], "members": [{"member": "H", "r²SCAN+rVV10": -2.778, "rev-vdW-DF2": -2.726, "RPBE": -2.455}, {"member": "B", "r²SCAN+rVV10": -5.635, "rev-vdW-DF2": -5.386, "RPBE": -4.954}, {"member": "C", "r²SCAN+rVV10": -6.751, "rev-vdW-DF2": -6.722, "RPBE": -6.169}, {"member": "N", "r²SCAN+rVV10": -5.338, "rev-vdW-DF2": -5.536, "RPBE": -4.883}, {"member": "O", "r²SCAN+rVV10": -6.116, "rev-vdW-DF2": -6.264, "RPBE": -5.585}, {"member": "F", "r²SCAN+rVV10": -4.657, "rev-vdW-DF2": -4.867, "RPBE": -4.459}, {"member": "Na", "r²SCAN+rVV10": -2.277, "rev-vdW-DF2": -2.009, "RPBE": -1.841}, {"member": "Mg", "r²SCAN+rVV10": -2.05, "rev-vdW-DF2": -1.613, "RPBE": -1.354}, {"member": "Al", "r²SCAN+rVV10": -3.464, "rev-vdW-DF2": -3.139, "RPBE": -2.785}, {"member": "Si", "r²SCAN+rVV10": -4.559, "rev-vdW-DF2": -4.335, "RPBE": -3.915}, {"member": "P", "r²SCAN+rVV10": -4.545, "rev-vdW-DF2": -4.443, "RPBE": -3.901}, {"member": "S", "r²SCAN+rVV10": -5.096, "rev-vdW-DF2": -4.924, "RPBE": -4.342}, {"member": "Cl", "r²SCAN+rVV10": -3.403, "rev-vdW-DF2": -3.274, "RPBE": -2.818}, {"member": "Ti", "r²SCAN+rVV10": -3.902, "rev-vdW-DF2": -4.127, "RPBE": -3.59}, {"member": "V", "r²SCAN+rVV10": -3.356, "rev-vdW-DF2": -3.474, "RPBE": -2.971}, {"member": "Cr", "r²SCAN+rVV10": -2.58, "rev-vdW-DF2": -2.536, "RPBE": -2.124}, {"member": "Mn", "r²SCAN+rVV10": -2.917, "rev-vdW-DF2": -2.696, "RPBE": -2.318}, {"member": "Fe", "r²SCAN+rVV10": -3.549, "rev-vdW-DF2": -3.436, "RPBE": -2.882}, {"member": "Co", "r²SCAN+rVV10": -3.65, "rev-vdW-DF2": -3.569, "RPBE": -2.949}, {"member": "Ni", "note": "Its own record lists a doubt.", "r²SCAN+rVV10": -3.645, "rev-vdW-DF2": -3.883, "RPBE": -3.236}, {"member": "Cu", "r²SCAN+rVV10": -3.464, "rev-vdW-DF2": -3.049, "RPBE": -2.587}, {"member": "Zn", "note": "Its own record lists a doubt.", "r²SCAN+rVV10": -1.518, "rev-vdW-DF2": -1.022, "RPBE": -0.665}, {"member": "Ga", "note": "Its own record lists a doubt.", "r²SCAN+rVV10": -3.042, "rev-vdW-DF2": -2.773, "RPBE": -2.359}, {"member": "Ge", "r²SCAN+rVV10": -4.159, "rev-vdW-DF2": -3.956, "RPBE": -3.446}, {"member": "Y", "r²SCAN+rVV10": -4.647, "rev-vdW-DF2": -4.425, "RPBE": -3.894}, {"member": "Zr", "r²SCAN+rVV10": -4.811, "rev-vdW-DF2": -5.094, "RPBE": -4.396}, {"member": "Nb", "r²SCAN+rVV10": -4.299, "rev-vdW-DF2": -4.816, "RPBE": -3.922}, {"member": "Mo", "note": "Its own record lists a doubt.", "r²SCAN+rVV10": -2.831, "rev-vdW-DF2": -3.528, "RPBE": -2.529}, {"member": "Ru", "r²SCAN+rVV10": -4.544, "rev-vdW-DF2": -4.798, "RPBE": -3.9}, {"member": "Rh", "r²SCAN+rVV10": -4.603, "rev-vdW-DF2": -4.983, "RPBE": -4.104}, {"member": "Pd", "r²SCAN+rVV10": -4.218, "rev-vdW-DF2": -3.886, "RPBE": -3.187}, {"member": "Ag", "r²SCAN+rVV10": -2.846, "rev-vdW-DF2": -2.517, "RPBE": -1.966}, {"member": "In", "note": "Its own record lists a doubt.", "r²SCAN+rVV10": -2.849, "rev-vdW-DF2": -2.639, "RPBE": -2.196}, {"member": "Sn", "r²SCAN+rVV10": -3.871, "rev-vdW-DF2": -3.689, "RPBE": -3.128}, {"member": "Sb", "r²SCAN+rVV10": -3.722, "rev-vdW-DF2": -3.655, "RPBE": -2.983}, {"member": "Hf", "r²SCAN+rVV10": -5.105, "rev-vdW-DF2": -4.965, "RPBE": -4.314}, {"member": "Ta", "r²SCAN+rVV10": -5.3, "rev-vdW-DF2": -5.342, "RPBE": -4.536}, {"member": "W", "r²SCAN+rVV10": -4.213, "rev-vdW-DF2": -4.803, "RPBE": -3.729}, {"member": "Re", "note": "Its own record lists a doubt.", "r²SCAN+rVV10": -4.104, "rev-vdW-DF2": -4.319, "RPBE": -3.348}, {"member": "Os", "r²SCAN+rVV10": -5.317, "rev-vdW-DF2": -5.47, "RPBE": -4.518}, {"member": "Ir", "r²SCAN+rVV10": -5.698, "rev-vdW-DF2": -5.95, "RPBE": -4.952}, {"member": "Pt", "r²SCAN+rVV10": -5.698, "rev-vdW-DF2": -5.585, "RPBE": -4.727}, {"member": "Au", "r²SCAN+rVV10": -3.654, "rev-vdW-DF2": -3.311, "RPBE": -2.603}, {"member": "Pb", "r²SCAN+rVV10": -3.614, "rev-vdW-DF2": -3.508, "RPBE": -2.931}, {"member": "Bi", "r²SCAN+rVV10": -3.358, "rev-vdW-DF2": -3.417, "RPBE": -2.713}], "agreement": {"margin": 0.02, "all methods": {"on_each_member's_sign": {"agree": 45, "disagree": 0}, "on_each_pair's_order": {"agree": 902, "disagree": 62, "too_close_to_tell": 26}}, "rev-vdW-DF2 against r²SCAN+rVV10": {"on_each_member's_sign": {"agree": 45, "disagree": 0}, "on_each_pair's_order": {"agree": 918, "disagree": 46, "too_close_to_tell": 26}, "mean_difference": 0.0288, "mean_absolute_difference_as_percent_of_the_mean_size": 5.8, "mean_absolute_difference_in_changes_between_members_as_percent_of_their_mean_size": 24.1}, "RPBE against r²SCAN+rVV10": {"on_each_member's_sign": {"agree": 45, "disagree": 0}, "on_each_pair's_order": {"agree": 925, "disagree": 42, "too_close_to_tell": 23}, "mean_difference": 0.635, "mean_absolute_difference_as_percent_of_the_mean_size": 15.7, "mean_absolute_difference_in_changes_between_members_as_percent_of_their_mean_size": 17.1}}}]}